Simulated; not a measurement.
{"formula": "Cs4La3CeS8", "space_group": "R-3m", "property": "magnetic ground state among collinear orders", "method": {"name": "r²SCAN+rVV10", "program": "dft", "known_error": "On compounds of Ce, Yb and the actinides in our tests, it told rightly whether a magnet has a net moment or is an antiferromagnet in 29 of 41, and gave moments to 30 of 43 that have no magnetic order. Its competing phases and elements may have used any of our builds. Put on one zero, their energies agreed within 0.13 meV per atom in nine of ten, but about one magnetic run in fifty ended in another state."}, "notes": ["The moments are spins alone, and a site's is that within a sphere whose radius is about 0.4 of its atom's shortest bond.", "r²SCAN leaves the 4f electron of trivalent Ce at the Fermi level, which can make an insulator a metal. A partly filled 4f shell has several states in r²SCAN, and a calculation can end in one that is up to 0.1 eV per atom above the lowest.", "Beside the open 4f shell of trivalent Ce, Eu or Yb, the gap in r²SCAN+rVV10 usually opens at the 4f levels, and was 4 to 8 times too narrow in our tests on five oxides.", "The moment on Ce is the spin alone, without the orbital moment, which opposes the spin and is usually larger."], "caution": "Some of these results are doubtful; see the notes after them.", "values": {"magnetic_order": "ferromagnetic", "kind_of_order_is_decided_in_this_method": false, "net_moment_μB_per_formula_unit": 1.0, "magnetisation_T": 0.023, "site_moments_μB": {"Ce": 1.0}, "list_of_orders": [{"order": "spins opposed in 2/3 of the Ce–Ce pairs at 8.59 Å and 2/3 at 9.44 Å", "energy_meV_per_magnetic_atom": -0.1}, {"order": "spins opposed in 2/3 of the Ce–Ce pairs at 8.59 Å and 1/3 at 9.44 Å", "energy_meV_per_magnetic_atom": 0.0}, {"order": "spins opposed in none of the Ce–Ce pairs at 8.59 Å and all at 9.44 Å", "energy_meV_per_magnetic_atom": 0.0}, {"order": "parallel spins", "energy_meV_per_magnetic_atom": 0}]}, "structure": {"cell": {"a": 8.595, "c": 24.093}, "sites": [["Cs", "3a", 0, 0, 0], ["Cs", "9e", 0.5, 0, 0], ["La", "9d", 0.5, 0, 0.5], ["Ce", "3b", 0, 0, 0.5], ["S", "6c", 0, 0, 0.2299], ["S", "18h", 0.1654, 0.8346, 0.5629]], "relaxed_in": "r²SCAN+rVV10", "starting_structure": "a calculated one from the Alexandria database"}, "ground_state": {"method": "r²SCAN+rVV10", "program": "dft", "energy_above_hull_meV_per_atom": 2}, "notes_on_the_results": {"notes": ["By their coarse meshes of k-points, the list's energies can be several meV off.", "The magnetic order is undecided, since the lowest states are too close to rank with confidence. One of them has opposed spins and no net moment, and the values are for another. The spins lie 8.6 Å or more apart and hardly couple, so they would be paramagnetic at all but the lowest temperatures.", "This is the lowest state found from five collinear starts. The list's distances and energies, per Ce, are from rougher runs with fewer k-points, on the structure relaxed from parallel spins. With the full k-points, and relaxed only where that promised a gain, the best other state lies 0.2 meV per Ce higher. The list leaves out the state without moments, which lies at +669."]}}